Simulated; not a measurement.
{"formula": "YbGa4", "space_group": "C2/m", "property": "Raman spectrum", "method": {"name": "harmonic modes at Γ, from force constants by perturbation theory in r²SCAN", "program": "The DFT code, with our own scripts for the modes and their symmetries", "known_error": "In our tests on 8 metals, half of 23 measured Raman lines were met within 2.1%, but three were 13 to 15% off."}, "notes": ["The lines' areas aren't calculated.", "The k-points can move a metal's low modes far: in our tests a denser mesh raised one by half in one metal, and made a large imaginary one real in another.", "The values leave out spin–orbit coupling.", "The remaining notes are on the crystal's structure and ground state.", "r²SCAN binds trivalent Yb too weakly, by about 0.6 eV for each Yb atom beyond its usual error, and divalent YbCl₂ by 0.4, in our tests against measurement. It also puts Yb's filled 4f levels too high, which narrows the gap of a compound of divalent Yb or closes it."], "caution": "Some of these results are doubtful; see the notes after them.", "values": {"lines_allowed_by_symmetry": 6, "strongest_line_cm-1": null, "strongest_line_percent_of_area": null, "strongest_line_efficiency_1e-9_per_cm_per_sr": null, "total_efficiency_1e-9_per_cm_per_sr": null, "lines": [{"frequency_cm-1": 30, "symmetry": "Bg", "kinetic_energy_and_motion": "Ga 100%"}, {"frequency_cm-1": 50, "symmetry": "Ag", "kinetic_energy_and_motion": "Ga 100%"}, {"frequency_cm-1": 137, "symmetry": "Bg", "kinetic_energy_and_motion": "Ga 100%"}, {"frequency_cm-1": 205, "symmetry": "Bg", "kinetic_energy_and_motion": "Ga 100%"}, {"frequency_cm-1": 207, "symmetry": "Ag", "kinetic_energy_and_motion": "Ga 100%"}, {"frequency_cm-1": 260, "symmetry": "Ag", "kinetic_energy_and_motion": "Ga 100%"}], "optical_modes_by_where_symmetry_allows_them": {"Raman": "3Ag + 3Bg", "infrared": "2Au + 4Bu"}}, "structure": {"cell": {"a": 6.074, "b": 6.045, "c": 6.025, "beta": 119.03}, "sites": [["Yb", "2a", 0, 0, 0], ["Ga", "4h", 0, 0.2313, 0.5], ["Ga", "4i", 0.4056, 0, 0.7702]], "relaxed_in": "r²SCAN", "starting_structure": "a measured one from the Crystallography Open Database"}, "ground_state": {"method": "r²SCAN", "program": "dft", "energy_above_hull_meV_per_atom": 0, "magnetic_order": "none"}, "notes_on_the_results": {"notes": ["In r²SCAN the crystal has no gap, so any laser would be in resonance.", "A separate calculation of its harmonic spectrum, by frozen waves, found no imaginary mode at its own wavevectors.", "The remaining notes are on the crystal's structure and ground state.", "Spin–orbit coupling takes the ground state's density of states at the Fermi level from 0.24 to 0.37 per eV per atom."]}, "run_times": {"this_property": ["r²SCAN DFPT Γ-point phonons with their ground state (5 atoms, 896 k-points): 16 min on 16 vCPUs (Intel Xeon)."]}}